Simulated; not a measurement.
{"formula": "Ti6NbZn", "space_group": "P4/mmm", "property": "electric field gradients and quadrupole couplings", "method": {"name": "r²SCAN", "program": "dft", "known_error": "In our tests on 74 crystals, none a known magnet or with a U, 83 quadrupole couplings lay typically 10% from the measured ones, but small ones can be far off, and in four salts with nearly degenerate d orbitals Fe's Mössbauer splittings were mostly 1.6 to 3 times too large."}, "notes": ["The gradients are for atoms at rest. Vzz is the tensor's principal value of largest size. A coupling is the size of eQVzz/h, for the isotope's tabulated quadrupole moment Q (Stone, IAEA, INDC(NDS)-0833, 2021). A site's number counts its element's sites in the structure's order.", "The gradients are those of the magnetic state, whose order, uneven filling of the orbitals or slight distortion can give a site a gradient or an asymmetry that the structure's symmetry forbids. Where it makes a site's atoms differ, the largest is given. An NQR line leaves out the hyperfine field of that order, which would split it.", "The remaining notes are on the crystal's structure and ground state.", "r²SCAN can give a metal moments that are too large, or that the real one lacks, and can choose the wrong order."], "caution": "Some of these results are doubtful; see the notes after them.", "values": {"sites": {"Ti1": {"Vzz_1e21_V_per_m2": -0.35, "asymmetry": 0.0, "isotope": "49Ti", "quadrupole_coupling_size_MHz": 2.07, "highest_NQR_line_MHz": 0.443}, "Ti2": {"Vzz_1e21_V_per_m2": -1.65, "asymmetry": 0.0, "isotope": "49Ti", "quadrupole_coupling_size_MHz": 9.88, "highest_NQR_line_MHz": 2.12}, "Ti3": {"Vzz_1e21_V_per_m2": -0.59, "asymmetry": 0.05, "isotope": "49Ti", "quadrupole_coupling_size_MHz": 3.52, "highest_NQR_line_MHz": 0.754}, "Nb": {"Vzz_1e21_V_per_m2": -5.93, "asymmetry": 0.0, "Vzz_axis": "along c", "isotope": "93Nb", "quadrupole_coupling_size_MHz": 45.9, "highest_NQR_line_MHz": 7.65}, "Zn": {"Vzz_1e21_V_per_m2": 1.7, "asymmetry": 0.0, "isotope": "67Zn", "quadrupole_coupling_size_MHz": 5.03, "highest_NQR_line_MHz": 1.51}}}, "structure": {"cell": {"a": 4.043, "c": 8.297}, "sites": [["Ti", "1a", 0, 0, 0], ["Ti", "1b", 0, 0, 0.5], ["Ti", "4i", 0, 0.5, 0.254], ["Nb", "1c", 0.5, 0.5, 0], ["Zn", "1d", 0.5, 0.5, 0.5]], "relaxed_in": "r²SCAN", "starting_structure": "a calculated one from the Alexandria database"}, "ground_state": {"method": "r²SCAN", "program": "dft", "energy_above_hull_meV_per_atom": 69, "magnetic_order": "antiferromagnetic"}, "notes_on_the_results": {"notes": ["By Löwdin's projections, Nb's d orbitals hold 4.62 electrons, and dxy + dx²−y² − (dxz + dyz)/2 − dz² is −0.05, with z along the axis of Vzz. These counts move charge from anions to cations, so they compare only between sites with like neighbours, and to about 0.03 electron. A positive imbalance makes Vzz more positive, but uneven p orbitals, which aren't counted, often outweigh it.", "At Ti1, Ti2, Ti3 and Zn, a coarser mesh of k-points may change the gradient by up to a quarter, or by 0.04 × 10²¹ V/m² where it is small."]}, "run_times": {"this_property": ["r²SCAN single point with electric field gradients, 2 runs (16 atoms, spin-polarised): 2.0 min (720 k-points) and 3.0 min (360 k-points) on 16 vCPUs (Intel Xeon).", "r²SCAN single point (16 atoms, 360 k-points, spin-polarised): 2.0 min on 16 vCPUs (Intel Xeon).", "Together these used 1.9 vCPU-hours."]}}